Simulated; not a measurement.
{"compound": "Ru(C14H24OSi2)(CO)3", "formula": "C17H24O4RuSi2", "g_per_mol": 449.6, "ligands_with_charges_guessed_from_their_bond_lengths": {"C14H24OSi2": "C[Si](C)(C)C1=C2CCCC2=C([Si](C)(C)C)C1=O, bound by 5 C", "CO": "[C-]#[O+], bound by 1 C"}, "crystal": "The start is a measured structure (at 103 K, Kohei Takahashi et al., 2012, doi:10.1021/ja307998h; COD 4118885). As it's used here, it's in P2_12_12_1 and is made of molecules, with 4 C17H24O4RuSi2 in a primitive cell.", "method": "Plane-wave PAW DFT in VASP 6.6.1, at 520 eV, without spin–orbit coupling. rev-vdW-DF2 relaxed the crystal, with its cell and in its starting symmetry unless a mode at Γ proved clearly unstable, and the free molecule. r²SCAN-D4, r²SCAN+rVV10 and, in all but the dearest crystals, PBE0-D4 are single points on those structures. The compound is taken to stay this crystal and to evaporate whole: melting, other crystal forms, the loss of a ligand and decomposition weren't calculated, so a value doesn't show that it can be sublimed. Each molecule is in a cube that keeps it over 9 Å from its images, with a dipole correction. The crystal's k-mesh is 2×2×1 for its energies, in a primitive cell of 7.7×13.9×19.1 Å, and repeats over at least 10.5 Å for its relaxation. PBE0's exact exchange is cut off at 7 Å in both phases. No larger or smaller molecule was tried in the vapour. Its vibrations weren't calculated, so it has no vapour pressure, and the crystal's stability is untested.", "known_errors": ["In a check against measurements, rev-vdW-DF2 met our marks for enthalpies and temperatures, but missed our mark for changes between like compounds. They're mostly halides, carbonyls, cyclopentadienyls and β-diketonates, with no amide or alkoxide. Some vibrations, single points and gases' shapes were redone after its first scores.", "On 69 measured crystals the enthalpy's mean error was 13% in rev-vdW-DF2, 13% in r²SCAN-D4, 19% in r²SCAN+rVV10 and 11% in PBE0-D4, with biases of +8%, +3%, +17% and +3%. Part of that is the measurements', as two of one compound differ by 13% on average, in the 39 that have several. In rev-vdW-DF2 the change between 92 like pairs was off by 14 kJ/mol (81% of its mean size), with the right sign in 40 of the 53 changes of 10 kJ/mol or more.", "On 29, the kelvins at which a measured pressure is reached were off by 8%, 12%, 8% and 12%, in that order of methods, and the pressures by a mean 1.0, 1.6, 1.0 and 1.7 powers of ten. For the 16 metal-organics, hypothetical packings included, log10 of the calculated pressure over the measured one averaged +1.2, +1.9, +0.1 and +2.4, and 9 M(acac)3's entropies of sublimation were 12 to 20% too high, which r²SCAN+rVV10's high enthalpies offset.", "Hypothetical packings were off by 24% in 25 enthalpies and 15% in 6 temperatures, in rev-vdW-DF2. The worst temperature, ZrBr4's, was off by -44%.", "A second DFT program, our DFT code, repeated 44 early crystals' static energies on the same structures. It differed by a mean 1.5% in r²SCAN+rVV10, but was always lower in rev-vdW-DF2: by 4 to 7% for compounds with carbon, and by up to 18% for halides.", "In small crystals, 680 eV (six tested) or finer grids (five) moved the static energies by 0.6% at most. Another 3 Å on the least vacuum and the mesh's least repeat (eleven) moved them by up to 0.3%, or 2% in SbI3. A larger cell for the vibrations moved six crystals' entropies by up to 1.6%, and their lowest optical modes by up to 7%, but in 39 whose first cell had forces of over 0.04 eV/Å it moved the entropy by up to 6%, and in 17 of those a low mode by 10 to 58%. ", "For a random 30 early molecules of over 35 atoms, a longer search of the gas's shapes, from another seed, gained at most 0.6 kJ/mol (0.3% of the static energy). "], "spin": {"net_unpaired_electrons": "0", "about": "No other spin of the crystal's own molecule was calculated."}, "sublimation": [{"change": "Ru(C14H24OSi2)(CO)3, crystal → Ru(C14H24OSi2)(CO)3, gas", "static_energy_kJ_per_mol": {"rev-vdW-DF2": 122.5, "r²SCAN-D4": 108.4, "r²SCAN+rVV10": 124.9, "PBE0-D4": 109.4, "range": "16.5 kJ/mol, 14% of their mean size"}, "enthalpy_at_298_K_kJ_per_mol_guessed_as_2RT_less": {"rev-vdW-DF2": 117.6, "r²SCAN-D4": 103.4, "r²SCAN+rVV10": 120.0, "PBE0-D4": 104.5, "range": "16.6 kJ/mol, 15% of their mean size"}}], "parts_of_the_first_static_energy_kJ_per_mol": {"parting_the_rigid_molecules_in_rev-vdW-DF2": 126.7, "their_relaxing_in_the_gas_in_rev-vdW-DF2": -4.2, "the_D4_term_of_r²SCAN-D4": 72.9, "the_D4_term_of_PBE0-D4": 116.7}, "in_rev-vdW-DF2": {"mean_bonds_Å": {"measured": {"Ru–C": 2.141}, "relaxed_crystal": {"Ru–C": 2.152}, "gas": {"Ru–C": 2.155}}, "crystal": {"density_g_per_cm3": 1.47, "short_contacts_between_molecules_Å": {"C···H": 2.64, "O···C": 3.07, "H···H": 2.23, "Ru···O": 4.22}, "space_group": "P2_12_12_1", "hall_symbol": "P 2ac 2ab", "cell_Å_and_degrees": [7.653, 13.872, 19.139, 90.0, 90.0, 90.0], "fractional_sites": "Ru 0.2592 0.0202 0.7339; Si 0.9831 0.0720 0.5765; Si 0.0011 0.1151 0.8839; O 0.5246 0.0015 0.8529; O 0.0621 0.8307 0.7638; O 0.4924 0.9489 0.6141; O 0.8065 0.0601 0.7344; C 0.4293 0.0067 0.8059; C 0.1393 0.9005 0.7512; C 0.4089 0.9748 0.6611; C 0.4714 0.2491 0.7134; C 0.3472 0.2270 0.6515; C 0.3542 0.2468 0.7795; C 0.7864 0.1515 0.5643; C 0.9233 0.9410 0.5718; C 0.1555 0.1011 0.5100; C 0.8008 0.1935 0.8894; C 0.9451 0.9870 0.9062; C 0.1792 0.1606 0.9431; C 0.9577 0.0923 0.7306; C 0.2126 0.1630 0.6850; C 0.2164 0.1745 0.7594; C 0.0681 0.1019 0.6659; C 0.0753 0.1210 0.7904; H 0.5713 0.1920 0.7173; H 0.5391 0.3183 0.7071; H 0.2805 0.2936 0.6337; H 0.4140 0.1960 0.6059; H 0.4260 0.2303 0.8279; H 0.2886 0.3172 0.7872; H 0.6835 0.1292 0.6011; H 0.7340 0.1477 0.5107; H 0.8198 0.2272 0.5757; H 0.8415 0.9206 0.6168; H 0.8496 0.9252 0.5237; H 0.0415 0.8956 0.5716; H 0.1069 0.0848 0.4571; H 0.2754 0.0586 0.5184; H 0.1906 0.1781 0.5114; H 0.8323 0.2692 0.8776; H 0.7404 0.1910 0.9417; H 0.7048 0.1680 0.8508; H 0.8487 0.9586 0.8688; H 0.8887 0.9829 0.9591; H 0.0619 0.9405 0.9051; H 0.2996 0.1174 0.9386; H 0.1353 0.1564 0.9979; H 0.2121 0.2364 0.9320"}, "gas": {"Ru(C14H24OSi2)(CO)3": {"search": "The learned potential OrbMol-v2 relaxed 48 shaken starts, with any groups turned, and no other isomer tried. DFT relaxed the shape that it has in the crystal's start, and the potential's lowest. They ended within 0.3 kJ/mol. One ring was then turned halfway to its next atom and it was relaxed again, which gained under 0.3 kJ/mol, if anything.", "ligand_atoms_at_bonding_distance": "Ru has 8 C", "dipole_D": 4.32, "structure_Å": "Ru 0.386 0.564 0.708; Si -1.186 -2.793 1.151; Si -0.742 1.696 -2.666; O 1.683 -0.270 3.357; O 2.021 3.144 0.455; O -2.209 1.797 1.856; O -2.390 -0.689 -1.089; C 1.185 0.079 2.367; C 1.393 2.176 0.585; C -1.231 1.343 1.436; C 3.324 -0.952 -0.732; C 2.331 -1.999 -0.162; C 2.517 -0.117 -1.762; C -1.925 -4.066 -0.018; C -2.531 -1.989 2.181; C 0.106 -3.600 2.256; C -1.440 0.830 -4.180; C -2.063 2.737 -1.836; C 0.736 2.758 -3.148; C -1.172 -0.641 -0.891; C 1.004 -1.304 -0.305; C 1.113 -0.213 -1.232; C -0.370 -1.477 0.082; C -0.189 0.350 -1.472; H 3.657 -0.291 0.084; H 4.218 -1.415 -1.173; H 2.314 -2.907 -0.796; H 2.577 -2.321 0.859; H 2.897 0.906 -1.885; H 2.543 -0.597 -2.759; H -2.649 -3.582 -0.690; H -2.445 -4.862 0.539; H -1.148 -4.542 -0.638; H -3.124 -2.749 2.716; H -2.107 -1.303 2.933; H -3.211 -1.415 1.533; H -0.371 -4.360 2.895; H 0.599 -2.874 2.922; H 0.886 -4.109 1.668; H -2.277 0.179 -3.887; H -0.677 0.207 -4.674; H -1.809 1.559 -4.919; H -2.864 2.090 -1.447; H -2.510 3.447 -2.551; H -1.650 3.320 -0.997; H 1.205 3.243 -2.278; H 0.413 3.557 -3.835; H 1.508 2.170 -3.670"}}}, "run_times": ["r²SCAN single point on a molecule, to choose its spin, in VASP (48 atoms): 83 s on 16 vCPUs (AMD EPYC).", "rev-vdW-DF2 relaxation of a crystal and its cell in VASP (192 atoms): 5,144 s on 16 vCPUs (AMD EPYC).", "single points on a crystal, up to r²SCAN+rVV10, in VASP (192 atoms): 952 s on 16 vCPUs (AMD EPYC).", "single points on a crystal, up to PBE0, in VASP (192 atoms): 7,712 s on 16 vCPUs (AMD EPYC).", "rev-vdW-DF2 single point on a molecule in its crystal's shape, in VASP (48 atoms): 140 s on 16 vCPUs (AMD EPYC).", "a search of a molecule's shapes, with the learned potential OrbMol-v2 (48 atoms): 351 s on 8 vCPUs (AMD EPYC).", "rev-vdW-DF2 relaxation of a molecule in VASP, 3 runs (48 atoms): 2,146 to 2,606 s each on 16 vCPUs (AMD EPYC, Intel Xeon).", "single points on a molecule, up to r²SCAN+rVV10, in VASP (48 atoms): 594 s on 16 vCPUs (AMD EPYC).", "single points on a molecule, up to PBE0, in VASP (48 atoms): 265 s on 16 vCPUs (Intel Xeon)."]}